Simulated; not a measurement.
{"formula": "Sc2CoNi", "space_group": "Fm-3m", "property": "relaxed structure and formation energy", "method": {"name": "r²SCAN", "program": "dft", "known_error": "On magnetic metals in our tests, it missed measured formation enthalpies by 0.08 eV per atom and volumes by 2% on average. Its competing phases and elements may have used any of our builds. Put on one zero, their energies agreed within 0.13 meV per atom in nine of ten, but about one magnetic run in fifty ended in another state."}, "notes": ["A learned potential took the relaxation's first steps, and DFT finished it. No distortion of lower symmetry was looked for, except any that an order of spins or orbitals brings, so the crystal may be unstable against one.", "The hull is built from a list of measured and predicted phases of these elements, in the same method. Most of those were relaxed by a learned potential and then loosely by DFT, which in a few left the potential's cell as it was.", "In our tests the cohesive energies of 22 transition metals missed by 0.4 eV per atom on average, and a compound carries its elements' errors in proportion.", "The states at the Fermi level are averaged over about 0.1 eV.", "The formation energy is relative to hcp Sc (ferromagnetic in r²SCAN, unlike the real metal; the moments lower that metal by about 40 meV per Sc atom), ferromagnetic fcc Co (lower in r²SCAN than its usual form) and ferromagnetic fcc Ni.", "The relaxed crystal is itself among the listed phases, one from the Materials Project.", "r²SCAN puts the magnetic metals Cr, Fe and Co too low in energy beside many of their compounds, so one that has been made can seem unstable, most of all where that element is among its competing phases. In our tests, the formation energies of CoSb, Co₂P, Zr₂Co, HfCo₂, FeGe, FeSi and Cr₃Si lay about 0.1 to 0.2 eV per atom above measured ones, but those of Pt's alloys with Cr or Fe (CrPt₃, FePt, FePt₃ and Fe₃Pt) lay about as far below.", "r²SCAN can give a metal moments that are too large, or that the real one lacks, and can choose the wrong order."], "values": {"formation_energy_eV_per_atom": -0.39, "energy_above_hull_meV_per_atom": 11, "cohesive_energy_eV_per_atom": 4.75, "band_gap_eV": 0.0, "states_at_fermi_level_per_eV_per_atom": 0.35, "unenhanced_sommerfeld_coefficient_mJ_per_K2_per_mol_of_atoms": 0.81, "density_g_per_cm3": 5.47, "volume_Å3_per_atom": 15.74, "magnetic_order": "ferromagnetic", "kind_of_order_is_decided_in_this_method": true, "net_moment_μB_per_formula_unit": 1.06, "dimensions_of_bonding": 3, "is_polar": false, "nearest_neighbours_Å": {"Sc–Co": 2.73, "Sc–Ni": 2.73}, "neighbours": {"Sc": "4 Co at 2.73 Å, 4 Ni at 2.73 Å and 6 Sc at 3.16 Å", "Co": "8 Sc at 2.73 Å and 6 Ni at 3.16 Å", "Ni": "8 Sc at 2.73 Å and 6 Co at 3.16 Å"}, "lowest_mixture_of_other_formulas": [{"formula": "Sc3Co2Ni", "space_group": "P4/mmm", "share_of_atoms": 0.5, "formation_energy_eV_per_atom": -0.369, "structure_is_from": "Alexandria"}, {"formula": "Sc3CoNi2", "space_group": "P4/mmm", "share_of_atoms": 0.5, "formation_energy_eV_per_atom": -0.419, "structure_is_from": "Alexandria"}], "energy_above_that_mixture_meV_per_atom": 4}, "structure": {"cell": {"a": 6.315}, "sites": [["Sc", "8c", 0.25, 0.25, 0.25], ["Co", "4a", 0, 0, 0], ["Ni", "4b", 0.5, 0.5, 0.5]], "relaxed_in": "r²SCAN", "before_relaxation": {"source": "a calculated one from the Materials Project", "space_group": "Fm-3m", "cell": {"a": 6.325}, "sites": [["Sc", "8c", 0.25, 0.25, 0.25], ["Co", "4a", 0, 0, 0], ["Ni", "4b", 0.5, 0.5, 0.5]]}}, "notes_on_the_results": {"notes": ["The crystal lies 11 meV per atom above another structure of this formula, one from Alexandria in space group P4/mmm. That structure has a formation energy of −0.401 eV per atom and 15.6 Å³ per atom, and is listed with 4 atoms in its primitive cell. On its own mesh of k-points, that structure's gap is zero in r²SCAN."]}, "run_times": {"relaxation_and_ground_state": ["The learned potential PET-OMat, first guess at the structure, which DFT may not use (4 atoms): 12 s on 4 vCPUs (AMD EPYC).", "r²SCAN single point, 8 runs: from 5 s (4 atoms, 5×5×5 k-mesh, spin-polarised) to 31 s (8 atoms, 512 k-points, spin-polarised, light settings) on 4 vCPUs (AMD EPYC), summing to 1.8 min.", "r²SCAN single point, 5 runs (spin-polarised): from 15 s (16 atoms, 256 k-points, light settings) to 23 s (8 atoms, 1,728 k-points) on 16 vCPUs (AMD EPYC), summing to 1.7 min.", "r²SCAN relaxation (4 atoms, 9×9×9 k-mesh, spin-polarised, 5 steps): 12 s on 4 vCPUs (AMD EPYC).", "r²SCAN relaxation, 3 runs (spin-polarised): from 11 s (4 atoms, 15×15×15 k-mesh, 4 steps) to 40 s (8 atoms, 1,728 k-points, 4 steps) on 16 vCPUs (AMD EPYC), summing to 65 s.", "r²SCAN single point with band energies (4 atoms, 3,456 k-points, bands at 132 k-points, spin-polarised): 20 s on 4 vCPUs (AMD EPYC).", "Together these used 54 vCPU-minutes."]}}